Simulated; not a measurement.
{"formula": "Zr2CoGe2", "space_group": "C2/m", "property": "altermagnetism and spin splitting", "method": {"name": "r²SCAN", "program": "dft", "known_error": "Its classing of a given order agreed with a second analysis for all 137 antiferromagnets in our tests, so it is as sure as the calculated order and structure."}, "notes": ["The remaining notes are on the crystal's structure and ground state.", "r²SCAN puts the magnetic metals Cr, Fe and Co too low in energy beside many of their compounds, so one that has been made can seem unstable, most of all where that element is among its competing phases.", "r²SCAN can give a metal moments that are too large, or that the real one lacks, and can choose the wrong order."], "values": {"is_altermagnet": false, "largest_spin_moment_within_a_sphere_μB": 1.08}, "structure": {"cell": {"a": 9.978, "b": 3.997, "c": 9.621, "beta": 118.28}, "sites": [["Zr", "4i", -0.0026, 0, 0.1716], ["Zr", "4i", 0.1853, 0, 0.5995], ["Co", "4i", 0.2779, 0, 0.1293], ["Ge", "4i", 0.352, 0, 0.925], ["Ge", "4i", 0.4816, 0, 0.6247]], "relaxed_in": "r²SCAN", "starting_structure": "a calculated one, made by putting other elements into a structure from the Materials Project or the Crystallography Open Database and relaxing it with the learned potential PET-OMat"}, "ground_state": {"method": "r²SCAN", "program": "dft", "energy_above_hull_meV_per_atom": 3, "magnetic_order": "antiferromagnetic"}, "notes_on_the_results": {"notes": ["In the calculated order, spins are parallel out to 4.00 Å, and opposed in all of the Co–Co pairs at 4.89 Å and in all at 5.37 Å. The real crystal's pattern can be another.", "It isn't an altermagnet, since a translation takes one spin's atoms to the other's, which makes the two spins' bands the same at every k-point. None of the orders that were searched is one."]}}